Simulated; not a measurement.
{"guest": "F", "face": "Ru(10-11)", "about": "F on the face and between the atoms under it. That bears on whether it gathers at the face of a growing film of Ru, or is buried in it. The face was cut from the crystal with a = 2.71, c = 4.28 Å.", "coverage": "3 F atoms in the cell, or 4.5 on each nm². One goes under the face while the others stay on their sites.", "method": "Plane-wave PAW DFT in VASP 6.6.1, with its usual datasets at 450 eV. rev-vdW-DF2 made the structures, from the proposals of the learned potential PET-MAD. RPBE, BEEF-vdW and r²SCAN+rVV10 are single points on those, with all lengths scaled to each one's own lattice. The face is an ideal one, in a small cell with no other defect, and energies are electronic unless they say otherwise. The slab is Ru60, 10.5 Å thick with its lowest 20 atoms held, in a cell of 0.66 nm² by 24.1 Å. Its k-mesh is 3×3 for structures and 4×4 shifted for energies, which are extrapolated from a Gaussian smearing of 0.2 eV, and have a dipole correction. The slab's runs have no spin, and each state was tested for a magnet from one start in rev-vdW-DF2. Against rev-vdW-DF2's, lengths are +0.9% in RPBE, +0.8% in BEEF-vdW, -0.3% in r²SCAN+rVV10. A depth is measured from the surface that a ball of radius 4 Å traces as it rolls over the film's nuclei. An atom is on the face where that is negative, shallow down to 2.15 Å, and deep from there to 4.3 Å.", "search": "PET-MAD relaxed 64 layers on the lone atom's sites, and DFT 2 of them. The layer is the lowest whose atoms all stay apart and on the face. The atom that goes under is PET-MAD's most weakly bound, among those whose removal moves no other by over 0.9 Å, if there are any. PET-MAD relaxed 480 starts of that atom, on the face and under it, and found 52 minima that leave the other atoms on their sites. DFT relaxed the lowest few of each zone, and also started in up to three shallow holes where PET-MAD has no minimum. A zone's state is the lowest that ended there. Any structure in which whole planes of the film had slid was set aside, even if lower, since these values are for the unfaulted film. PET-MAD then tried 96 bands between near minima, and 48 pushes of the atom. A top is the highest saddle that DFT converged on the lowest route that was found between two states, and was followed down on both sides. A route may begin at any site on the face whose depth is less than −0.8 Å, since moves along the face are taken to be easier. A lower state or route may exist, and a hop this near the face needn't have the bulk's barrier.", "known_errors": ["Our check against measurements, mostly quoted ones, had only lone atoms in pure metals, with no halogen and only two on a lattice site. It added the interstitials' zero-point energies. For the deepest H's energy against the enthalpy of solution in the bulk, in 14 cases (H), rev-vdW-DF2 was off by a mean 0.11 eV (24% of their mean size), and by 21% in the changes between them, which met our mark. The first figure is 42% in RPBE, 52% in BEEF-vdW and 23% in r²SCAN+rVV10. For the face's state against the deepest, beside the enthalpy of segregation, in 15 cases (C, S, Si and H), rev-vdW-DF2 was off by a mean 0.29 eV (23% of their mean size), and by 56% in the changes between them, which missed our mark. The first figure is 25% in RPBE, 25% in BEEF-vdW and 30% in r²SCAN+rVV10. Those on a lattice site were off by 0.70 eV (50%) and 0.75 eV (79%), against measurements that we had marked beforehand as weak.", "For the barriers against measured ones, most of which are of diffusion in the bulk and were set beside the inner hop's, in 15 cases (C, H, N and O), rev-vdW-DF2 was off by a mean 0.24 eV (18% of their mean size), and by 34% in the changes between them, which missed our mark. The first figure is 17% in RPBE, 19% in BEEF-vdW and 19% in r²SCAN+rVV10.", "In random samples, the differences between a case's states and tops moved by a mean 0.01 eV (1% of their mean size) and at most 0.10 eV, in 174 cases, with two more k-points each way in rev-vdW-DF2. Lone atoms' formation energies then moved by a mean 0.01 eV (1% of their mean size) and at most 0.14 eV, in 171 cases. The Bader charges' grid wasn't tested.", "Our DFT code, a second code with its own datasets, differed on the energies between states and tops by a mean 0.02 eV (1% of their mean size) and at most 0.14 eV, in 122 cases, and in r²SCAN+rVV10 by a mean 0.02 eV (1% of their mean size) and at most 0.15 eV, in 122 cases. It didn't repeat the formation energies.", "On lattice sites, a larger slab moved those differences in rev-vdW-DF2 by a mean 0.11 eV (13% of their mean size) and at most 0.53 eV, in 18 cases, and the formation energies by a mean 0.09 eV (5% of their mean size) and at most 0.59 eV, in 20 cases.", "Between the atoms, a larger slab moved those differences in rev-vdW-DF2 by a mean 0.08 eV (4% of their mean size) and at most 0.37 eV, in 9 cases, and the formation energies by a mean 0.05 eV (4% of their mean size) and at most 0.20 eV, in 9 cases.", "With three times the starts, on the same potential, 1 of 119 states and 1 of 15 tops were new or over 0.05 eV lower."], "states": {"on the face": {"mean_formation_energy_eV": {"from": "HF less ½ H2, in the gas", "rev-vdW-DF2": -0.56, "RPBE": -0.24, "BEEF-vdW": -0.48, "r²SCAN+rVV10": -0.72, "range": "0.48 eV, 96% of their mean size", "signs": "agree"}, "in_rev-vdW-DF2": {"depth_Å": -1.81, "height_over_the_clean_face's_outermost_atoms_Å": 1.46, "nearest_neighbours_Å": {"Ru": [2.07, 2.09]}, "nearest_other_guest_Å": 2.7, "bader_charge_e": -0.58, "largest_move_of_a_film_atom_Å": 0.08, "strain_energy_of_the_film_without_its_guests_on_the_structures_mesh_eV": 0.24, "wavenumbers_cm-1": "180 243 399", "it_and_its_neighbours_Å": "F 0.00 0.00 1.46; Ru -0.90 -1.25 0.08; Ru 0.68 0.94 -0.28; F 2.19 -1.56 1.49; F -2.18 1.58 1.49"}}, "shallow": {"energy_over_that_on_the_face_eV": {"rev-vdW-DF2": 6.6, "RPBE": 6.51, "BEEF-vdW": 6.38, "r²SCAN+rVV10": 6.67, "range": "0.29 eV, 4% of their mean size", "signs": "agree"}, "in_rev-vdW-DF2": {"depth_Å": 2.13, "height_over_the_clean_face's_outermost_atoms_Å": -2.46, "nearest_neighbours_Å": {"Ru": [1.93, 1.96, 1.96]}, "nearest_other_guest_Å": 4.95, "bader_charge_e": -0.69, "largest_move_of_a_film_atom_Å": 0.37, "strain_energy_of_the_film_without_its_guests_on_the_structures_mesh_eV": 2.85, "wavenumbers_cm-1": "269 524 595", "it_and_its_neighbours_Å": "F 0.00 0.00 -2.46; Ru 0.29 0.40 -4.33; Ru -1.82 0.23 -1.75; Ru 0.79 -1.65 -1.75; F 1.97 -1.88 1.67; F -2.40 1.27 1.67"}}, "deep": {"energy_over_that_on_the_face_eV": {"rev-vdW-DF2": 6.29, "RPBE": 6.22, "BEEF-vdW": 6.14, "r²SCAN+rVV10": 6.32, "range": "0.18 eV, 3% of their mean size", "signs": "agree"}, "in_rev-vdW-DF2": {"depth_Å": 2.96, "height_over_the_clean_face's_outermost_atoms_Å": -3.42, "nearest_neighbours_Å": {"Ru": [1.96, 2.01, 2.01, 2.01]}, "nearest_other_guest_Å": 5.3, "bader_charge_e": -0.67, "largest_move_of_a_film_atom_Å": 0.55, "strain_energy_of_the_film_without_its_guests_on_the_structures_mesh_eV": 3.12, "wavenumbers_cm-1": "435 458 562", "it_and_its_neighbours_Å": "F 0.00 0.00 -3.42; Ru -0.94 -1.31 -4.53; Ru -0.60 1.82 -4.02; Ru 1.92 0.01 -4.03; Ru -0.10 -0.10 -1.41; F -1.00 1.01 1.68; F -2.66 -3.76 1.61"}}}, "barriers": {"rates": "By transition-state theory for one atom, at kT/h over the highest in free energy of the top and the two states, with no tunnelling or count of equivalent paths. Only that atom vibrates, harmonically and as in rev-vdW-DF2, with modes under 50 cm⁻¹ raised to that. At a top it has the two modes across its own motion.", "°C": [200, 300, 400], "from the face to the shallow state": {"route": "PET-MAD's route has 13 saddles, of which DFT tried the highest 4. DFT tried the tops of 3 routes.", "inward": {"barrier_eV": {"rev-vdW-DF2": 6.76, "RPBE": 6.7, "BEEF-vdW": 6.57, "r²SCAN+rVV10": 6.86, "range": "0.29 eV, 4% of their mean size"}, "rev-vdW-DF2_zero_point_change_to_the_top_eV": 0.03, "rev-vdW-DF2_prefactor_at_300_°C_per_s": "2.0e+12", "log10_rate_constant_per_s": {"rev-vdW-DF2": [-60.0, -47.4, -38.6], "RPBE": [-59.3, -46.9, -38.1], "BEEF-vdW": [-58.0, -45.8, -37.2], "r²SCAN+rVV10": [-61.0, -48.3, -39.3], "range": [3.0, 2.5, 2.1]}}, "outward": {"no_single_barrier_or_rate": "In rev-vdW-DF2 on the structures' mesh, the route passes a minimum 0.19 eV under this state, at a depth of 2.5 Å, from which it has to climb 0.35 eV. That minimum would hold the atom, and the top's height wouldn't give the time that this way takes.", "top_over_this_state_eV": {"rev-vdW-DF2": 0.17, "RPBE": 0.19, "BEEF-vdW": 0.19, "r²SCAN+rVV10": 0.18, "range": "0.02 eV, 11% of their mean size"}}, "top_in_rev-vdW-DF2": {"depth_Å": 2.29, "height_over_the_clean_face's_outermost_atoms_Å": -2.62, "nearest_neighbours_Å": {"Ru": [1.9, 1.92, 1.92]}, "nearest_other_guest_Å": 4.19, "bader_charge_e": -0.69, "largest_move_of_a_film_atom_Å": 0.39, "strain_energy_of_the_film_without_its_guests_on_the_structures_mesh_eV": 2.83, "wavenumbers_cm-1": "612 663", "it_and_its_neighbours_Å": "F 0.00 0.00 -2.62; Ru 0.52 0.73 -4.30; Ru 0.99 -1.38 -1.70; Ru -1.61 0.52 -1.69; F 1.70 4.74 1.61; F 0.02 -0.08 1.58"}, "minima_on_its_two_sides_in_rev-vdW-DF2": {"outer": {"is": "with a further guest on another site", "depth_Å": -1.85, "eV_against_the_top_on_the_structures_mesh": -6.5}, "inner": {"is": "deep", "depth_Å": 2.6, "eV_against_the_top_on_the_structures_mesh": -0.27}}}, "from the shallow state to the deep state": {"route": "PET-MAD's route has 13 saddles, of which DFT tried the highest 4. DFT tried the tops of 3 routes.", "inward": {"no_single_barrier_or_rate": "In rev-vdW-DF2 on the structures' mesh, the route passes a minimum 0.19 eV under this state, at a depth of 2.5 Å, from which it has to climb 0.15 eV. That minimum would hold the atom, and the top's height wouldn't give the time that this way takes.", "top_over_this_state_eV": {"rev-vdW-DF2": 0.03, "RPBE": 0.04, "BEEF-vdW": 0.04, "r²SCAN+rVV10": 0.04, "range": "0.01 eV, of values near zero"}}, "outward": {"no_single_barrier_or_rate": "On PET-MAD the route passes a minimum 0.6 eV under this state, at a depth of 2.1 Å, from which it has to climb 1.0 eV. If it is that deep, it would hold the atom, and the top's height wouldn't give the time that this way takes.", "top_over_this_state_eV": {"rev-vdW-DF2": 0.34, "RPBE": 0.34, "BEEF-vdW": 0.29, "r²SCAN+rVV10": 0.4, "range": "0.11 eV, 32% of their mean size"}}, "top_in_rev-vdW-DF2": {"depth_Å": 2.23, "height_over_the_clean_face's_outermost_atoms_Å": -2.59, "nearest_neighbours_Å": {"Ru": [1.91, 1.94, 1.94]}, "nearest_other_guest_Å": 5.03, "bader_charge_e": -0.69, "largest_move_of_a_film_atom_Å": 0.4, "strain_energy_of_the_film_without_its_guests_on_the_structures_mesh_eV": 2.79, "wavenumbers_cm-1": "586 658", "it_and_its_neighbours_Å": "F 0.00 0.00 -2.59; Ru 0.49 0.68 -4.30; Ru 0.97 -1.42 -1.70; Ru -1.65 0.47 -1.69; F 2.11 -1.65 1.67; F -2.24 1.48 1.67"}, "minima_on_its_two_sides_in_rev-vdW-DF2": {"outer": {"is": "shallow", "depth_Å": 2.13, "eV_against_the_top_on_the_structures_mesh": -0.03}, "inner": {"is": "deep", "depth_Å": 2.49, "eV_against_the_top_on_the_structures_mesh": -0.22}}}}, "doubts": ["Some of these results are doubtful; see the notes after them."], "notes_on_the_results": {"doubts": ["The state on the face isn't the lowest that was found. A structure with a further guest on another site lies 0.04 eV lower, in rev-vdW-DF2 on the structures' mesh, and such structures weren't sought for themselves.", "The top before the shallow state has a minimum on its inner side that lies 0.12 eV under that side's state, so the barrier from there is that much higher."]}, "run_times": ["rev-vdW-DF2 single points on a crystal at several volumes in VASP (2 atoms): 370 s on 16 vCPUs (AMD EPYC).", "RPBE single points on a crystal at several volumes in VASP (2 atoms): 45 s on 16 vCPUs (AMD EPYC).", "BEEF-vdW single points on a crystal at several volumes in VASP (2 atoms): 384 s on 16 vCPUs (AMD EPYC).", "r²SCAN+rVV10 single points on a crystal at several volumes in VASP (2 atoms): 132 s on 16 vCPUs (AMD EPYC).", "a search with the learned potential PET-MAD, 9 runs (60 to 63 atoms): 17 to 4,960 s each on 16 vCPUs (AMD EPYC, Intel Xeon).", "rev-vdW-DF2 relaxation of a slab in VASP, with the learned potential PET-MAD choosing the steps, 21 runs (60 to 63 atoms): 963 to 16,405 s each on 16 vCPUs (AMD EPYC, Intel Xeon).", "rev-vdW-DF2 single point on a slab in VASP, with Bader's charges by critic2, 8 runs (60 to 63 atoms): 638 to 1,667 s each on 16 vCPUs (AMD EPYC, Intel Xeon).", "RPBE, BEEF-vdW and r²SCAN+rVV10 single points on a slab in VASP, 6 runs (60 to 63 atoms): 4,586 to 9,581 s each on 16 vCPUs (AMD EPYC, Intel Xeon).", "rev-vdW-DF2 test for spin in VASP (60 atoms): 2,128 s on 16 vCPUs (Intel Xeon).", "rev-vdW-DF2 test for spin, force constants of a guest, and single point without it in VASP, 5 runs (63 atoms): 5,356 to 14,730 s each on 16 vCPUs (AMD EPYC, Intel Xeon).", "rev-vdW-DF2 search for a saddle in VASP, with the learned potential PET-MAD choosing the steps, 14 runs (63 atoms): 2,185 to 10,186 s each on 16 vCPUs (AMD EPYC, Intel Xeon).", "rev-vdW-DF2 relaxations from a saddle's two sides in VASP, with the learned potential PET-MAD choosing the steps, 3 runs (63 atoms): 4,036 to 15,284 s each on 16 vCPUs (AMD EPYC, Intel Xeon).", "rev-vdW-DF2 relaxation of a molecule, and its single points in four functionals, in VASP, 2 runs (2 atoms): 132 to 278 s each on 16 vCPUs (AMD EPYC, Intel Xeon)."]}